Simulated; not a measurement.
{"material": "P6₃/mmc Ti₂AlN(10-10) on P6₃/mmc Zr(10-10)", "family": "joints between two conductors", "design": {"substrate": "Zr", "film": "Ti2AlN", "fit": 1}, "method": "One abrupt interface between two stoichiometric slabs in vacuum, at 0 K, with the film strained to the substrate. Indices are on the axes of each space group's standard setting. Each crystal was relaxed beforehand in r²SCAN+rVV10 in VASP. The learned potential PET-MAD ranked its faces and endings, and with D3 chose the arrangement, and but for magnetic metals and some other magnets set the film's thinning and inner displacements and each slab's far face, which DFT holds as they are. r²SCAN+rVV10 in our DFT code (PAW, 480 eV, dipole correction) relaxed up to 6 Å on each side of the interface, and the same atoms of each slab alone, for up to three pairs of endings. The values are those of the pair with the highest work of separation less the cost of its two cuts, which is the potential's less what the bare slabs gain in DFT.", "check_against_measurements": {"summary": "The works were compared with published values for 30 pairs. The 6 pairs of solid elements, whose values rest on estimated surface energies, were 0.27 J/m² off (root mean square), but the 24 of a metal on a carbide, nitride or boride, mostly measured as liquid drops and then raised by 28% (the median by which the solid metals' calculated surface energies exceed their liquids' measured surface tensions), were 1.3 J/m² too high on average, and their differences hardly beat predicting none (1.15 against 1.26 J/m²). The work functions of 41 faces, nearly all of elements, were 0.31 eV off, and 0.11 eV too low on average. Works between other compounds, and the distance, are unchecked. About a fifth of the library was added after this comparison: most of its magnets, ordered alloys and semimetals, every crystal of over 24 atoms, and those with Pr, Nd or a noble gas.", "properties": {"work of separation": {"bar": "missed, with an error in a change of 1.18 J/m², against a bar of 0.45 and 1.44 for predicting no change", "least_change_taken_as_resolved": "1.45 J/m²"}, "contact potential": {"bar": "missed, with an error in a change of 0.41 eV, against a bar of 0.30 and 0.82 for predicting no change", "least_change_taken_as_resolved": "0.45 eV"}}}, "warnings": ["Nothing tests how far the two crystals would react in time, or whether this interface could be grown. Other faces, endings or oxygen contents can give very different values."], "caution": "Some of these results are doubtful; see the notes after them.", "substrate": {"formula": "Zr", "space_group": "P6_3/mmc", "lattice_lengths_A": [3.236, 3.236, 5.14], "face": "(10-10)", "cells_in_the_ending": 1, "outer_planes_before_relaxing": "Zr, Zr at 0.9 Å, Zr at 2.8 Å", "bare_work_function_eV": 3.85}, "film": {"formula": "Ti2AlN", "space_group": "P6_3/mmc", "lattice_lengths_A": [2.975, 2.975, 13.605], "face": "(10-10)", "cells_in_the_ending": 1, "outer_planes_before_relaxing": "Al, Ti₂ at 0.9 Å, N₂ at 1.7 Å, Ti₂Al at 2.6 Å", "on_the_relaxed_bare_face": "each element's outermost atom lies at a depth of 0.0 Å for Al, 0.8 Å for Ti and 1.4 Å for N", "note": "The lattice lengths are the unstrained crystal's, and the bare levels the strained film's.", "bare_work_function_eV": 4.03}, "fit": "2 cells of Ti₂AlN(10-10) on 5 of Zr(10-10), with [1-210] along [1-21-3], in 83.2 Å² and 130 atoms; the film is strained by +3.3% and −0.5% in the plane and −0.1% along its normal", "values": {"work_of_separation_J_per_m2": 2.81, "shortest_distance_across_A": 2.24, "contact_potential_eV": 0.18}, "standard_errors": {}, "definitions": {"work_of_separation_J_per_m2": "The energy to part the interface into two relaxed slabs, with the film still strained.", "shortest_distance_across_A": "The shortest distance between an atom of the substrate and one of the film.", "contact_potential_eV": "The film's work function less the substrate's, on the bare faces that join."}, "search": ["the learned potential PET-MAD, with D3's dispersion, relaxed 32 placings, and has a work of separation of 3.18 J/m² for this one", "Zr ends, before relaxing and in one cell of its face, in Zr, Zr at 0.9 Å, Zr at 2.8 Å", "Ti₂AlN ends, before relaxing and in one cell of its face, in Al, Ti₂ at 0.9 Å, N₂ at 1.7 Å, Ti₂Al at 2.6 Å"], "other_endings": [], "bonding": "shortest distance across 2.24 Å (N–Zr, the film's atom first); contacts within 1.17 times their covalent radii and 0.7 Å of both atoms' shortest: N–Zr 4.8 per nm² at 2.24–2.35 Å, Ti–Zr 12.0 per nm² at 2.74–3.10 Å, Al–Zr 9.6 per nm² at 2.80–3.29 Å", "structure": {"cell_A": [[3.236, 5.14, 0.0], [-12.945, 5.14, 0.0], [0.0, 0.0, 40.32]], "symbols": "Zr Zr Zr Zr Zr Zr Zr Zr Zr Zr Zr Zr Zr Zr Zr Zr Zr Zr Zr Zr Zr Zr Zr Zr Zr Zr Zr Zr Zr Zr Zr Zr Zr Zr Zr Zr Zr Zr Zr Zr Zr Zr Zr Zr Zr Zr Zr Zr Zr Zr Al Ti Ti N N Ti Ti Al Ti Ti Al N N Ti Ti Al Ti Ti Al N N Ti Ti Al Ti Ti Al N N Ti Ti Al Ti Ti Al N N Ti Ti Al Al Ti Ti N N Ti Ti Al Ti Ti Al N N Ti Ti Al Ti Ti Al N N Ti Ti Al Ti Ti Al N N Ti Ti Al Ti Ti Al N N Ti Ti Al", "substrate_atoms": 50, "positions_from_the_learned_potential_A": [[-6.49, 9.0, 7.26], [-8.1, 6.43, 8.14], [-8.1, 9.0, 9.94], [-9.72, 6.43, 10.85], [-6.47, 9.0, 12.71], [-8.09, 6.43, 13.64], [-8.23, 9.0, 15.59], [-9.83, 6.25, 16.7], [-6.7, 8.84, 19.13], [-8.35, 6.27, 19.37], [-6.49, 3.86, 7.26], [-4.87, 6.43, 8.14], [-8.1, 3.86, 9.94], [-6.48, 6.43, 10.85], [-6.47, 3.86, 12.71], [-4.85, 6.43, 13.64], [-8.17, 3.91, 15.41], [-6.7, 6.63, 16.42], [-6.97, 3.89, 18.04], [-4.81, 6.04, 18.38], [-3.25, 3.86, 7.26], [-1.63, 6.43, 8.14], [-4.86, 3.86, 9.94], [-3.24, 6.43, 10.85], [-3.24, 3.86, 12.71], [-1.62, 6.43, 13.64], [-4.84, 3.85, 15.65], [-3.23, 6.42, 16.06], [-2.72, 3.85, 18.05], [-1.68, 6.86, 18.38], [-9.73, 9.0, 7.26], [-11.34, 6.43, 8.14], [1.61, 3.86, 9.94], [-0.01, 1.29, 10.85], [-9.71, 9.0, 12.71], [-11.33, 6.43, 13.64], [1.76, 3.85, 15.6], [0.14, 1.44, 16.69], [-9.69, 8.99, 18.44], [-11.31, 6.42, 20.03], [-0.02, 3.86, 7.26], [-1.63, 1.29, 8.14], [-1.63, 3.86, 9.94], [-3.24, 1.29, 10.85], [-0.0, 3.86, 12.71], [-1.62, 1.28, 13.64], [-1.52, 3.8, 15.42], [0.23, 6.23, 16.43], [0.24, 3.99, 19.14], [-1.34, 1.43, 19.36], [-12.12, 5.12, 33.06], [-0.24, 2.52, 32.35], [-9.43, 5.15, 32.35], [-7.63, 5.78, 31.74], [-2.05, 1.89, 31.74], [-2.15, 3.78, 30.84], [-5.91, 6.46, 30.84], [-11.31, 6.41, 30.7], [0.57, 3.82, 29.94], [-8.64, 6.42, 29.94], [-3.22, 6.42, 29.97], [-6.84, 7.05, 29.11], [-1.22, 3.19, 29.11], [-2.99, 2.54, 28.25], [-6.7, 5.14, 28.26], [-12.12, 5.12, 28.23], [-0.23, 2.57, 27.41], [-9.45, 5.1, 27.41], [-4.03, 5.13, 27.41], [-7.67, 5.77, 26.55], [-2.01, 1.91, 26.55], [-2.16, 3.83, 25.7], [-5.91, 6.42, 25.69], [-11.31, 6.41, 25.66], [0.6, 3.84, 24.83], [-8.67, 6.41, 24.84], [-3.22, 6.41, 24.98], [-6.94, 7.1, 23.97], [-1.14, 3.17, 23.98], [-2.93, 2.53, 23.21], [-6.75, 5.15, 23.21], [-12.11, 5.16, 23.01], [-0.24, 2.6, 22.17], [-9.45, 5.07, 22.17], [-4.08, 5.04, 22.72], [-6.07, 8.33, 21.36], [-0.38, 4.49, 21.36], [-2.24, 3.91, 20.79], [-5.87, 6.38, 20.86], [-3.23, 6.4, 20.68], [-10.5, 7.69, 33.06], [1.37, 5.09, 32.35], [-7.81, 7.72, 32.35], [-6.01, 8.35, 31.74], [-0.43, 4.46, 31.74], [-0.53, 6.35, 30.84], [-7.53, 3.89, 30.84], [-9.69, 8.98, 30.7], [-1.05, 1.25, 29.94], [-7.02, 8.99, 29.94], [-4.84, 3.85, 29.97], [-8.46, 4.48, 29.11], [0.39, 5.76, 29.11], [-1.37, 5.11, 28.25], [-5.08, 7.71, 28.26], [-10.51, 7.69, 28.23], [1.38, 5.14, 27.41], [-7.84, 7.67, 27.41], [-5.65, 2.56, 27.41], [-6.05, 8.34, 26.55], [-0.39, 4.48, 26.55], [-0.54, 6.4, 25.69], [-7.52, 3.85, 25.7], [-9.69, 8.98, 25.69], [-1.02, 1.27, 24.84], [-7.04, 8.98, 24.83], [-4.84, 3.84, 25.03], [-8.55, 4.51, 23.98], [0.49, 5.72, 23.97], [-1.35, 5.13, 23.18], [-5.09, 7.69, 23.18], [-10.52, 7.67, 23.01], [1.4, 5.13, 22.16], [-7.85, 7.7, 22.17], [-5.6, 2.64, 22.72], [-7.68, 5.73, 21.43], [-2.01, 1.95, 21.42], [-0.58, 6.44, 20.85], [-7.45, 3.76, 20.77], [-4.84, 3.86, 20.3]], "relaxed_positions_A": [[-6.49, 9.0, 7.26], [-8.1, 6.43, 8.14], [-8.1, 9.0, 9.94], [-9.72, 6.43, 10.85], [-6.47, 9.0, 12.71], [-8.09, 6.43, 13.64], [-8.25, 9.02, 15.54], [-9.85, 6.18, 16.78], [-6.75, 8.9, 19.21], [-8.39, 6.27, 19.4], [-6.49, 3.86, 7.26], [-4.87, 6.43, 8.14], [-8.1, 3.86, 9.94], [-6.48, 6.43, 10.85], [-6.47, 3.86, 12.71], [-4.85, 6.43, 13.64], [-8.16, 3.9, 15.35], [-6.75, 6.66, 16.46], [-7.14, 3.82, 18.02], [-4.87, 5.86, 18.35], [-3.25, 3.86, 7.26], [-1.63, 6.43, 8.14], [-4.86, 3.86, 9.94], [-3.24, 6.43, 10.85], [-3.24, 3.86, 12.71], [-1.62, 6.43, 13.64], [-4.85, 3.85, 15.68], [-3.23, 6.42, 16.12], [-2.56, 3.91, 18.03], [-1.61, 7.02, 18.35], [-9.73, 9.0, 7.26], [-11.34, 6.43, 8.14], [1.61, 3.86, 9.94], [-0.01, 1.29, 10.85], [-9.71, 9.0, 12.71], [-11.33, 6.43, 13.64], [1.78, 3.83, 15.55], [0.13, 1.5, 16.73], [-9.7, 8.99, 18.35], [-11.32, 6.41, 20.11], [-0.02, 3.86, 7.26], [-1.63, 1.29, 8.14], [-1.63, 3.86, 9.94], [-3.24, 1.29, 10.85], [0.0, 3.86, 12.71], [-1.62, 1.28, 13.64], [-1.54, 3.81, 15.35], [0.27, 6.2, 16.47], [0.3, 3.93, 19.21], [-1.31, 1.43, 19.39], [-12.12, 5.13, 33.08], [-0.25, 2.52, 32.36], [-9.43, 5.15, 32.36], [-7.63, 5.79, 31.76], [-2.05, 1.9, 31.76], [-2.15, 3.79, 30.85], [-5.91, 6.47, 30.86], [-11.31, 6.41, 30.71], [0.57, 3.83, 29.95], [-8.64, 6.42, 29.95], [-3.22, 6.42, 29.98], [-6.84, 7.06, 29.12], [-1.23, 3.2, 29.12], [-2.99, 2.54, 28.27], [-6.7, 5.14, 28.27], [-12.13, 5.13, 28.24], [-0.24, 2.57, 27.42], [-9.46, 5.11, 27.42], [-4.03, 5.13, 27.42], [-7.67, 5.77, 26.57], [-2.01, 1.91, 26.57], [-2.16, 3.84, 25.71], [-5.9, 6.42, 25.71], [-11.32, 6.41, 25.66], [0.59, 3.83, 24.85], [-8.67, 6.42, 24.86], [-3.22, 6.41, 24.98], [-6.93, 7.1, 23.99], [-1.16, 3.18, 24.01], [-2.95, 2.54, 23.21], [-6.74, 5.15, 23.21], [-12.11, 5.16, 23.04], [-0.24, 2.58, 22.2], [-9.45, 5.1, 22.2], [-4.07, 5.08, 22.71], [-6.08, 8.36, 21.4], [-0.38, 4.47, 21.39], [-2.24, 3.91, 20.78], [-5.88, 6.41, 20.84], [-3.23, 6.41, 20.55], [-10.51, 7.7, 33.08], [1.37, 5.09, 32.36], [-7.82, 7.72, 32.36], [-6.01, 8.36, 31.76], [-0.43, 4.47, 31.76], [-0.53, 6.36, 30.85], [-7.53, 3.9, 30.86], [-9.7, 8.98, 30.71], [-1.05, 1.26, 29.95], [-7.02, 8.99, 29.95], [-4.84, 3.85, 29.98], [-8.46, 4.49, 29.12], [0.39, 5.77, 29.12], [-1.37, 5.11, 28.27], [-5.08, 7.71, 28.27], [-10.51, 7.7, 28.24], [1.38, 5.14, 27.42], [-7.84, 7.68, 27.42], [-5.65, 2.56, 27.42], [-6.06, 8.34, 26.57], [-0.39, 4.48, 26.57], [-0.55, 6.4, 25.71], [-7.52, 3.85, 25.71], [-9.7, 8.98, 25.69], [-1.02, 1.27, 24.85], [-7.04, 8.99, 24.85], [-4.84, 3.84, 25.01], [-8.53, 4.51, 24.01], [0.48, 5.73, 23.99], [-1.36, 5.13, 23.19], [-5.1, 7.69, 23.19], [-10.53, 7.66, 23.04], [1.41, 5.11, 22.18], [-7.87, 7.72, 22.19], [-5.62, 2.61, 22.7], [-7.68, 5.75, 21.45], [-2.02, 1.94, 21.45], [-0.58, 6.41, 20.83], [-7.44, 3.77, 20.78], [-4.84, 3.86, 20.35]], "largest_force_eV_per_A": 0.079}, "notes_on_the_results": {"warnings": ["In the joined cell, through much of the slab of Zr, some distances between neighbours have changed by about 0.4 Å beyond any strain, so it may no longer have the structure that is named."]}, "run_times": ["structure search with the learned potential PET-MAD and D3 (130 atoms): 168 s on 16 vCPUs (AMD EPYC).", "r²SCAN+rVV10 relaxation of a slab in our DFT code, 3 runs (50 to 130 atoms): 184 to 1,087 s each on 16 vCPUs (Intel Xeon).", "r²SCAN+rVV10 single point of a slab in our DFT code, 3 runs (50 to 130 atoms): 61 to 248 s each on 16 vCPUs (Intel Xeon)."]}